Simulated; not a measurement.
{"formula": "Ti2CoNi", "space_group": "P4/mmm", "property": "orbital make-up of the electronic states", "method": {"name": "r²SCAN, with Löwdin's projections of the states", "program": "our DFT code", "known_error": "In our tests on 61 crystals, our DFT code and VASP agreed within 0.05 eV on a centre and 1 point on a share nine times in ten, but another choice of orbitals often changes a share by 10 to 60% of itself, and typically moves a centre by 0.1 eV, or by 0.3 for an early metal's d and 0.7 for a metal's p."}, "notes": ["Our DFT code projects the states on free atoms' orbitals, made orthogonal by Löwdin's method, and our own script averages over energy, so counts and shares are approximate.", "A shell's centre is the mean energy of the middle 80% of its filled states, over all its element's atoms, and its marks are the means around their 10% and 90% points. Its count includes its share of the bonds, so a formally empty shell has one too.", "Energies are from the Fermi level, and states are counted down to −12 eV, or −17 for Ti 3d. A shell may have gaps between its marks, so its centre is a mean and needn't be a level. Weight in a distant band can pull a mark far out, and the centre too.", "Densities of states are of both spins, and are converged to about 5%, except beside narrow peaks and in dips. Those at the Fermi level are averaged over about 0.1 eV, so beside a steep edge they take in its tail.", "The rest of the states lies in shells that aren't named, such as most elements' outer s, or in no orbital, as between the atoms. Most metals' empty p shells aren't projected on, so their neighbours' counts and shares take in part of that weight.", "The remaining notes are on the crystal's structure and ground state.", "r²SCAN puts the magnetic metals Cr, Fe and Co too low in energy beside many of their compounds, so one that has been made can seem unstable, most of all where that element is among its competing phases.", "r²SCAN can give a metal moments that are too large, or that the real one lacks, and can choose the wrong order."], "caution": "The crystal's structure or ground state is in some doubt; see the notes after the results.", "structure": {"cell": {"a": 2.985, "c": 5.997}, "sites": [["Ti", "2g", 0, 0, 0.2487], ["Co", "1c", 0.5, 0.5, 0], ["Ni", "1d", 0.5, 0.5, 0.5]], "relaxed_in": "r²SCAN", "starting_structure": "a calculated one from the Materials Project"}, "values": {"filled_shells": {"Ti 3d": {"electrons_per_atom": 2.9, "centre_eV": -2.35, "lower_mark_eV": -4.2, "upper_mark_eV": -0.4}, "Co 3d": {"electrons_per_atom": 7.8, "centre_eV": -2.73, "lower_mark_eV": -4.1, "upper_mark_eV": -1.5}, "Ni 3d": {"electrons_per_atom": 8.8, "centre_eV": -2.59, "lower_mark_eV": -3.6, "upper_mark_eV": -1.3}}, "states_at_the_fermi_level_per_eV_per_atom": 0.87, "mean_states_per_eV_per_atom_in_ranges_from_the_fermi_level": {"−1.5 to 0 eV": 0.64, "−0.3 to 0 eV": 0.72, "0 to 0.3 eV": 1.15, "0 to 1.5 eV": 1.38}, "shares_at_the_fermi_level_percent": {"Ti 3d": 62, "Ni 3d": 17, "Co 3d": 7, "the rest": 13}, "states_at_the_fermi_level_per_eV_per_atom_of_its_element": {"Ti 3d": 1.09, "Co 3d": 0.25, "Ni 3d": 0.6}}, "ground_state": {"method": "r²SCAN", "program": "our DFT code", "energy_above_hull_meV_per_atom": 39, "magnetic_order": "antiferromagnetic"}, "notes_on_the_results": {"notes": ["Within 1.5 eV of the Fermi level the density of states, per eV and atom and averaged over about 0.1 eV, is highest (2.00) at +1.20 eV. Within 1.5 eV of the Fermi level it is lowest (0.36) at −1.20 eV.", "The remaining notes are on the crystal's structure and ground state.", "Against the structure on which the magnetic orders were first compared, the lowest one's relaxation strains the crystal by up to 1.8%."]}, "run_times": {"this_property": ["Our DFT code, r²SCAN single point with density of states (8 atoms, 432 k-points, 2,904-point k-mesh for the density of states, spin-polarised): 23 s on 16 vCPUs (AMD EPYC)."]}}